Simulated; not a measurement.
{"formula": "RbMgZnBr5", "space_group": "C2/c", "property": "refractive index and optical absorption", "method": {"name": "r²SCAN+rVV10 by independent particles, moved to HSE06's gap, without excitons, local fields, phonons or spin–orbit coupling", "program": "dft", "known_error": "In our tests on 54 crystals with direct gaps over 1.2 eV, it missed the refractive index measured below the gap by 3% on average, while Abbe numbers were about a quarter too high, and absorption near the edge was often only half the measured."}, "notes": ["The onsets rest on HSE06's gap, which is too narrow in such halides, and leave out excitons, which lower a real edge and so take back part of that error. In our tests on five, that gap lay from 1.5 eV under the measured edge of absorption to 0.3 above it.", "The remaining notes are on the crystal's structure and ground state.", "The gap of a halide in r²SCAN+rVV10 is typically 25 to 35% too narrow, by our tests."], "caution": "Some of these results are doubtful; see the notes after them.", "structure": {"cell": {"a": 9.122, "b": 12.068, "c": 9.57, "beta": 111.83}, "sites": [["Rb", "4e", 0, 0.3505, 0.25], ["Mg", "4a", 0, 0, 0], ["Zn", "4e", 0, 0.6882, 0.25], ["Br", "4e", 0, 0.073, 0.25], ["Br", "8f", 0.1153, 0.2027, 0.6075], ["Br", "8f", 0.1914, 0.4234, 0.9449]], "relaxed_in": "r²SCAN+rVV10", "starting_structure": "a calculated one from the Alexandria database"}, "values": {"refractive_index_at_long_wavelengths": 1.79, "electronic_permittivity": 3.22, "refractive_index_at_589_nm": 1.83, "refractive_index_at_589_nm_by_polarisation": {"at 9° from a": 1.81, "along b": 1.83, "nearly perpendicular to the ab plane": 1.85}, "birefringence_at_long_wavelengths": 0.03, "birefringence_at_589_nm": 0.035, "abbe_number": 32, "onset_of_direct_absorption_at_1_per_μm_eV": 4.78, "onset_above_band_gap_eV": 0.06, "onset_of_direct_absorption_at_10_per_μm_eV": 5.47, "direct_absorption_at_589_nm_per_μm": 0, "efficiency_of_an_ideal_solar_cell_0.5_μm_thick_by_direct_absorption_percent": 0.0}, "ground_state": {"method": "r²SCAN+rVV10", "program": "dft", "energy_above_hull_meV_per_atom": 32, "magnetic_order": "none"}, "notes_on_the_results": {"notes": ["Every transition is moved up by 0.61 eV, which makes the least direct gap 4.73 eV, as in HSE06. That is also its band gap.", "The transition across r²SCAN+rVV10's least direct gap, at Γ, is allowed: its Kane energy 2|p|²/m is 3.09 eV, as a mean over polarisations. Another strong transition lies only 0.14 eV higher, and isn't counted.", "Some polarisation reaches 1 per μm at 4.73 eV, and at 4.89 eV all of them do, a spread of 0.16 eV. The first polarisation lies at 46° from a and the last at 26° from c, 89° apart.", "Up to 12 eV, the mean ε₂, smoothed by 0.1 eV, has peaks of 2.5 at 6.2 eV and 5.1 at 9.3 eV.", "Spin–orbit coupling, which is left out, narrows the least direct gap by 0.15 eV, and may move the onsets by as much."]}, "run_times": {"this_property": ["HSE06 single point with band energies (16 atoms, 18 k-points, bands at 4 k-points): 24 s on 16 vCPUs (Intel Xeon).", "r²SCAN+rVV10 single point with independent-particle optics (16 atoms, 36 k-points, 18-point k-mesh for the optics, 152 bands, k·p interpolation between the k-points): 2.7 min on 4 vCPUs (Intel Xeon).", "r²SCAN+rVV10 single point with independent-particle optics (16 atoms, 36 k-points, 1 k-point for the optics, 41 empty bands): 68 s on 4 vCPUs (Intel Xeon).", "Together these used 22 vCPU-minutes."]}}